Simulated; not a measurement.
{"material": "amorphous Ge₄₀Sb₁₇Te₃₁Se₁₂", "family": "selector and phase-change alloys", "design": {"base": "Ge", "second": "Sb", "second_percent": 17, "third": "Se", "third_percent": 12, "fourth": "Te", "fourth_percent": 31}, "nominal_atomic_percent": {"Ge": 40.0, "Sb": 17.0, "Se": 12.0, "Te": 31.0}, "method": "One cell of this glass, which learned potentials quenched from the melt and DFT then relaxed. One cell's values scatter about the glass's. The melts were cooled under a load, which was chosen to bring six trial glasses near their measured densities. So fast a quench leaves more disorder than a real glass has, and the composition may really crystallise or unmix. VASP then calculated the cells in r²SCAN+rVV10 at one k-point, without spin. A cell counts as relaxed if no force is over 0.15 eV/Å. A learned potential proposes how the ions follow a strain or a field, and directions in which it slides are pinned. That can leave one cell's modulus a fifth too high. The moduli are Voigt's averages, an upper bound. Neighbours are counted within 0.4 Å of the sum of their covalent radii but not across four-membered rings, and their means are over the atoms. The mean bond length averages each kind of bond's median. The formation energy is from the elements' crystals and molecules, whose runs had their own cutoff and k-meshes, with no correction. The electrons' responses are plain r²SCAN's. The spectrum is of independent electrons on a finer mesh, with the empty bands raised by HSE06's shift. Tauc's line is fitted where α is 100,000 to 400,000 per cm. The index is at 1550 nm, from that spectrum alone. The index leaves out the defects' absorption, below the Tauc gap or under 0.25 eV in r²SCAN. A nearly gapless cell's index can be a fifth from the others'.", "check_against_measurements": {"summary": "Against measurements on chalcogenide films and glasses, this method's mean error, and its root-mean-square error in a change, were: density 3% low and 4% (32 cases, and 1 with no value); Young's modulus 14% low and 20% (32 cases); index 7% high and 11% (18 cases); dielectric constant κ 4% high and 24% (8 cases, and 2 with no value); Tauc gap 22% low and 29% (27 cases). Over amorphous materials of all sorts, they were 1% high and 2% for 50 bond lengths, and 1% high and 13% for 53 coordination numbers. Between like materials the Tauc gap did no better than predicting no change. There were too few cases to judge dielectric constant κ. No formation energy or thermal conductivity was compared.", "properties": {"density": {"bar": "met", "least_change_taken_as_resolved": "10%"}, "Young's modulus": {"bar": "missed, with an error in a change of 20%, against a bar of 13% and 44% for predicting no change", "least_change_taken_as_resolved": "22%"}, "refractive index": {"bar": "missed, with an error in a change of 11%, against a bar of 3.5% and 22% for predicting no change", "least_change_taken_as_resolved": "13%"}, "mean bond length": {"bar": "missed, with an error in a change of 2.7% among films, against a bar of 2% and 22% for predicting no change", "least_change_taken_as_resolved": "4%"}, "mean coordination number": {"bar": "missed, with an error in a change of 13% (15% among films), against a bar of 10% and 69% for predicting no change", "least_change_taken_as_resolved": "17%"}}, "failed": {"Tauc gap, between like materials": "an error in a change of 29%, against a bar of 9% and 24% for predicting no change"}}, "atoms_in_the_cell": {"Ge": 39, "Sb": 16, "Se": 12, "Te": 30}, "density_g_per_cm3": 5.444, "youngs_modulus_gpa": 29.838, "mean_coordination": 2.928, "mean_bond_length_angstrom": 2.643, "formation_energy_ev_per_atom": 0.023, "static_dielectric_constant": 26.161, "refractive_index": 4.565, "tauc_gap_ev": 0.572, "bulk_modulus_gpa": 23.407, "shear_modulus_gpa": 11.587, "electronic_dielectric_constant": 15.983, "hse06_gap_between_levels_at_gamma_ev": 0.866, "failures": [], "structure_from_the_learned_potential": {"cubic_cell_side_angstrom": 14.223, "positions_angstrom": {"Ge": [[1.089, 7.393, 9.937], [3.033, 2.489, 11.297], [9.314, 1.166, 8.604], [2.051, 11.223, 6.237], [11.228, 0.614, 12.64], [0.621, 7.464, 12.427], [7.187, 11.182, 0.797], [2.084, 0.947, 7.514], [11.553, 6.6, 8.129], [0.61, 12.736, 0.742], [0.756, 13.297, 6.533], [8.944, 8.133, 0.18], [2.389, 2.806, 2.241], [9.508, 5.255, 8.528], [0.466, 9.396, 6.683], [5.333, 13.34, 11.683], [5.089, 12.671, 7.37], [13.986, 9.421, 9.095], [9.651, 5.708, 0.585], [12.604, 13.482, 1.415], [4.801, 6.086, 11.082], [1.646, 5.394, 13.573], [12.811, 13.216, 9.757], [5.661, 3.344, 13.899], [10.529, 2.093, 3.541], [8.134, 3.665, 0.289], [5.396, 1.911, 11.808], [0.328, 14.093, 4.277], [1.921, 0.715, 9.931], [0.551, 10.164, 1.032], [12.668, 12.862, 7.353], [6.953, 8.924, 3.778], [8.955, 0.248, 1.153], [12.534, 7.549, 13.329], [3.458, 6.59, 4.986], [3.424, 11.163, 8.237], [8.948, 6.128, 4.317], [4.731, 3.307, 8.297], [6.84, 14.091, 3.926]], "Sb": [[14.203, 11.295, 11.02], [3.781, 11.001, 4.125], [12.863, 3.037, 8.22], [3.056, 7.402, 2.356], [13.632, 1.335, 10.625], [4.561, 8.756, 8.374], [4.081, 0.366, 5.85], [10.412, 8.866, 12.274], [2.659, 12.379, 10.549], [7.244, 6.561, 9.352], [6.492, 8.423, 13.278], [1.096, 3.248, 6.706], [12.076, 5.09, 5.998], [10.934, 10.831, 6.584], [11.321, 9.146, 8.934], [5.86, 3.693, 4.457]], "Se": [[1.928, 9.125, 13.622], [5.326, 9.681, 1.097], [6.535, 13.382, 1.313], [12.72, 12.706, 3.656], [6.436, 3.301, 10.121], [10.205, 3.282, 9.753], [8.252, 2.508, 2.421], [1.129, 13.735, 12.952], [4.855, 2.304, 1.638], [4.681, 8.782, 5.303], [1.566, 9.468, 3.172], [3.27, 3.607, 4.51]], "Te": [[12.081, 1.798, 1.218], [1.337, 2.802, 13.312], [6.839, 6.317, 2.743], [1.004, 5.529, 1.918], [5.555, 5.503, 6.785], [11.906, 5.028, 13.601], [9.139, 6.417, 11.539], [2.275, 13.698, 2.543], [14.019, 2.453, 4.277], [10.258, 13.366, 10.349], [9.494, 13.7, 3.892], [12.632, 8.765, 1.44], [6.482, 1.684, 6.507], [12.651, 9.245, 5.086], [6.627, 11.75, 5.413], [9.172, 10.019, 2.084], [7.276, 9.409, 8.968], [8.725, 1.738, 12.783], [1.297, 6.899, 6.51], [2.685, 4.745, 9.945], [8.732, 8.175, 5.811], [10.884, 12.445, 13.991], [3.753, 8.604, 11.086], [9.33, 4.073, 6.077], [4.365, 5.711, 13.803], [7.426, 10.992, 12.411], [11.426, 0.901, 6.757], [11.009, 5.588, 2.842], [6.641, 13.333, 9.365], [13.152, 5.607, 9.923]]}}, "structure_relaxed_by_dft": {"cubic_cell_side_angstrom": 14.285, "positions_angstrom": {"Ge": [[1.165, 7.528, 9.814], [2.941, 2.465, 11.412], [9.311, 1.363, 8.756], [2.071, 11.314, 6.34], [11.252, 0.667, 12.712], [0.947, 7.542, 12.356], [7.293, 11.081, 0.961], [2.068, 1.02, 7.465], [11.587, 6.896, 8.248], [0.599, 12.911, 0.726], [0.727, 13.39, 6.56], [9.353, 8.143, 0.366], [2.645, 2.651, 2.161], [9.584, 5.29, 8.276], [0.49, 9.508, 6.841], [5.159, 13.241, 11.888], [5.096, 12.62, 7.541], [13.991, 9.552, 9.234], [9.829, 5.627, 0.457], [12.616, 13.564, 1.391], [5.081, 5.856, 11.338], [1.718, 5.472, 13.693], [12.826, 13.41, 9.819], [5.658, 3.146, 13.977], [10.487, 2.098, 3.5], [8.176, 3.607, 0.185], [5.24, 1.703, 11.96], [0.284, 14.255, 4.311], [1.809, 0.848, 9.881], [0.671, 10.381, 0.844], [12.706, 13.041, 7.435], [6.864, 8.87, 3.685], [8.916, 0.177, 1.163], [12.877, 7.467, 13.169], [3.346, 6.608, 4.757], [3.381, 11.154, 8.407], [9.003, 5.825, 4.251], [4.715, 3.024, 8.535], [6.756, 14.005, 3.989]], "Sb": [[14.19, 11.501, 11.109], [3.77, 11.043, 4.182], [12.826, 3.07, 8.096], [2.851, 7.545, 2.254], [13.584, 1.575, 10.469], [4.258, 8.592, 8.56], [4.066, 0.215, 5.909], [10.809, 9.016, 12.537], [2.556, 12.606, 10.586], [7.229, 6.379, 9.158], [7.006, 8.098, 13.33], [1.044, 3.347, 6.709], [12.151, 6.959, 5.629], [10.901, 11.073, 6.821], [11.311, 9.414, 9.18], [5.982, 3.587, 4.729]], "Se": [[2.018, 9.509, 13.365], [5.507, 9.62, 1.63], [6.551, 13.3, 1.262], [12.704, 12.901, 3.69], [6.44, 3.017, 10.295], [10.057, 3.546, 9.884], [8.246, 2.502, 2.345], [1.088, 13.934, 13.002], [4.986, 1.917, 1.575], [4.537, 8.735, 5.26], [1.497, 9.691, 3.049], [3.423, 3.188, 4.53]], "Te": [[12.148, 1.81, 1.248], [1.183, 2.929, 13.333], [6.866, 6.232, 2.818], [0.806, 5.692, 1.892], [5.399, 5.27, 7.091], [12.092, 4.99, 13.531], [9.029, 6.868, 11.638], [2.242, 13.895, 2.555], [14.097, 2.554, 4.262], [10.246, 13.475, 10.379], [9.424, 13.671, 3.891], [12.716, 9.058, 1.037], [6.48, 1.449, 6.575], [12.727, 9.7, 5.134], [6.594, 11.65, 5.553], [9.329, 10.038, 2.292], [7.108, 9.102, 8.486], [8.717, 1.654, 12.782], [1.135, 6.959, 6.403], [2.883, 4.727, 10.052], [9.394, 7.921, 5.693], [10.874, 12.551, 14.026], [4.298, 8.483, 11.36], [9.165, 3.892, 6.047], [4.38, 5.53, 14.112], [7.522, 10.793, 12.65], [11.369, 0.922, 6.761], [11.045, 5.212, 2.748], [6.516, 13.464, 9.591], [13.363, 5.8, 9.866]]}}, "run_times": ["melt and quench on a learned NEP in LAMMPS, and an anneal on PET-MAD-S 1.6, 6 runs (97 to 103 atoms): 1,015 to 1,558 s each on 4 vCPUs (AMD EPYC).", "r²SCAN+rVV10 relaxation in VASP, 6 runs (97 to 103 atoms): 724 to 2,018 s each on 16 vCPUs (AMD EPYC, Intel Xeon).", "r²SCAN response to a field in VASP, 4 runs (97 to 103 atoms): 2,667 to 3,986 s each on 16 vCPUs (AMD EPYC).", "r²SCAN+rVV10 force constants in VASP, 4 runs (97 to 103 atoms): 405 to 701 s each on 16 vCPUs (AMD EPYC, Intel Xeon).", "r²SCAN+rVV10 elastic constants in VASP, 6 runs (97 to 103 atoms): 815 to 1,511 s each on 16 vCPUs (AMD EPYC, Intel Xeon).", "HSE06 levels in VASP, 4 runs (97 to 103 atoms): 213 to 233 s each on 16 vCPUs (AMD EPYC, Intel Xeon).", "r²SCAN optical spectrum in VASP, 4 runs (97 to 103 atoms): 467 to 685 s each on 16 vCPUs (AMD EPYC)."]}